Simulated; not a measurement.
{"material": "an amorphous solid of 13.0% La₂O₃, 24.0% B₂O₃, 10.0% SiO₂, 53.0% MgO by moles", "nominal_atomic_percent": {"B": 14.95, "La": 8.1, "Mg": 16.51, "O": 57.32, "Si": 3.12}, "how_its_cells_were_made": "The learned potential PET-MAD-S 1.6 cooled 6 melts of about 98 atoms (starting temperature 2900 to 4400 K) at 79 to 120 K/ps, with its pressure corrected to DFT's, to 45% of their starting temperature, and then to 300 K in a few ps. VASP, in r²SCAN+rVV10 without spin, then relaxed each glass's atoms and volume at 0 K. Springs kept the hot anions from pairing. So fast a quench leaves more disorder than a real glass has, and the composition may really crystallise or unmix.", "cell": "Number 3 of 6. One cell's values scatter about the glass's.", "atoms_in_the_cell": {"B": 14, "La": 8, "Mg": 16, "O": 55, "Si": 3}, "structure": {"method": "A learned potential's quench, last relaxed in r²SCAN+rVV10 by our DFT code.", "cubic_cell_side_angstrom": 10.508, "positions_angstrom": {"B": [[7.71, 7.31, 7.67], [0.75, 8.7, 9.32], [3.1, 3.48, 1.46], [0.55, 0.18, 0.36], [8.14, 2.39, 3.45], [8.41, 8.2, 0.59], [6.97, 5.48, 6.54], [4.34, 7.8, 0.6], [9.08, 9.99, 5.8], [10.44, 4.03, 10.48], [9.92, 7.55, 2.44], [0.28, 4.67, 5.14], [1.17, 7.55, 4.23], [4.52, 8.16, 5.32]], "La": [[10.05, 5.36, 7.85], [7.98, 0.64, 1.15], [6.31, 0.79, 5.08], [6.75, 7.98, 3.5], [2.73, 3.02, 4.92], [10.24, 1.37, 7.79], [2.86, 5.82, 9.55], [8.24, 5.14, 1.83]], "Mg": [[4.8, 8.95, 7.61], [3.98, 6.0, 3.1], [0.02, 2.42, 2.6], [1.13, 5.23, 2.53], [6.1, 4.64, 4.48], [9.2, 7.21, 5.32], [3.08, 5.87, 6.06], [10.33, 10.34, 3.73], [1.74, 8.29, 1.64], [7.91, 3.07, 8.96], [6.38, 7.97, 9.97], [2.23, 2.47, 9.96], [1.37, 9.17, 6.68], [5.01, 3.62, 7.51], [4.89, 10.3, 1.93], [7.65, 10.07, 8.46]], "O": [[8.5, 2.82, 2.17], [7.4, 5.91, 7.81], [6.44, 4.25, 6.42], [3.49, 3.86, 0.23], [3.81, 7.65, 6.38], [4.47, 7.69, 4.04], [0.44, 3.95, 3.96], [0.85, 7.67, 5.53], [0.19, 6.73, 1.6], [3.7, 1.52, 9.0], [4.05, 1.21, 3.53], [8.36, 1.21, 9.43], [0.5, 8.44, 3.28], [5.73, 0.05, 8.5], [7.86, 6.97, 0.37], [6.16, 5.68, 2.75], [10.43, 10.33, 5.77], [5.99, 2.75, 9.0], [0.89, 1.11, 9.95], [1.39, 1.21, 3.61], [1.95, 1.97, 7.09], [4.44, 7.72, 9.71], [7.05, 2.9, 4.06], [0.31, 3.89, 1.28], [2.86, 10.0, 1.96], [9.05, 6.84, 3.33], [8.24, 0.13, 6.68], [0.92, 4.03, 9.5], [3.11, 10.08, 7.21], [9.19, 3.34, 7.55], [3.62, 4.93, 7.73], [8.91, 1.34, 3.88], [1.36, 4.75, 6.02], [0.34, 9.47, 8.3], [6.76, 8.21, 8.05], [9.12, 4.28, 10.14], [10.45, 0.53, 1.55], [6.55, 10.31, 2.97], [1.12, 7.39, 9.17], [5.44, 9.17, 5.6], [9.65, 5.29, 5.49], [8.96, 7.58, 7.28], [7.98, 9.19, 10.25], [4.15, 4.79, 4.79], [9.09, 8.59, 1.73], [8.61, 9.14, 4.83], [3.35, 7.13, 1.25], [5.56, 0.97, 0.48], [0.81, 9.29, 0.12], [2.94, 4.31, 2.51], [5.38, 8.46, 1.21], [4.45, 1.9, 6.49], [2.65, 2.13, 1.51], [1.98, 6.59, 3.72], [7.08, 6.33, 5.46]], "Si": [[3.3, 1.15, 7.41], [5.33, 1.32, 9.44], [2.69, 0.92, 2.68]]}}, "density": {"method": "The volume that VASP's r²SCAN+rVV10 gave after the learned potential's quench.", "known_error": "It was 4% from the measured density (root mean square) in 45 oxide glasses and dense films.", "g_per_cm3": 3.74}, "thermal_conductivity": {"method": "Calculated by the harmonic theory of Allen and Feldman, in r²SCAN+rVV10 without spin, by our plane-wave PAW DFT code. That relaxed the cell's atoms again at its volume, to 0.003 eV/Å, and found its force constants by perturbation theory, at 500 eV and Γ. They were interpolated to 4×4×4 wavevectors, with the long-ranged forces of the Born charges. A mode's diffusivity sums its couplings to the others by the heat flux, and we gave that sum's delta function a Gaussian's standard deviation of 1.3 meV, which is four spacings of the lower half of the modes. The modes have Bose–Einstein statistics, and the structure is frozen at every temperature. Anharmonicity, the long free paths of sound waves, any electrons' heat and a film's interfaces are left out.", "known_error": "It usually reads low, and it failed its check on films. For about 55 bulk oxide glasses at room temperature, it gave a median 0.8 of the measured value, and 0.65 to 1.1 for eight in ten. About a quarter of those were measured as diffusivities, which we multiplied by our own heat capacities. For 19 oxide and nitride films the median was 0.8 too, but that range was 0.5 to 1.6, and it predicted the changes between one laboratory's films no better than assuming none. In–Zn and In–Ga–Zn oxides read 0.45 to 0.75, and no oxide of Hf or Zr could be checked. Other temperatures are nearly unchecked, and the cold values can be much lower still, as Si₃N₄'s was at 100 K.", "at_300_k_w_per_m_k": 0.731, "along_x_y_and_z_at_300_k_w_per_m_k": [0.707, 0.775, 0.71], "by_temperature_w_per_m_k": {"100 K": 0.387, "150 K": 0.533, "200 K": 0.627, "250 K": 0.688, "300 K": 0.731, "400 K": 0.784, "500 K": 0.815, "600 K": 0.835}}, "dielectric_response": {"method": "Perturbation theory in r²SCAN+rVV10 by our DFT code, on a shifted 2×2×2 mesh, with the ions' part from the harmonic modes at Γ. One soft mode can dominate that part in a cell.", "known_error": "These weren't themselves checked against measurements. In 356 oxide cells both constants were a median 2% above those of a method in VASP, whose static constant erred by about 25% against measured oxides. That one was 1.6 to 1.8 times too high for five of nine films with much La or Zr, and only 0.4 to 0.6 of the four highest measured constants, those of Nb₂O₅, SrTa₂O₆, LaLuO₃ and a bismuth borate.", "electronic_dielectric_constant": 2.96, "static_dielectric_constant": 10.9, "mean_born_charges_e": {"B": 2.04, "La": 3.91, "Mg": 2.07, "O": -1.86, "Si": 3.04}}, "run_times": ["r²SCAN+rVV10 relaxation, perturbation theory with a field and Allen–Feldman sums in our DFT code (96 atoms): 452 s on 16 vCPUs (AMD EPYC)."]}